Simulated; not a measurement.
{"formula": "Zr2Pd2AlBi", "space_group": "I-42d", "property": "Seebeck coefficient against doping and temperature", "of": {"carriers": "electrons"}, "method": {"name": "Boltzmann equation at a constant relaxation time, on HSE06's bands with spin–orbit coupling, as our own script fitted them to its levels and r²SCAN's", "program": "The DFT code and BoltzTraP2 26.3.1", "known_error": "In our tests on 16 doped crystals with gaps under 1 eV in r²SCAN, it missed 66 measured coefficients by 20 μV/K in the median, and nine in ten by under 70."}, "notes": ["BoltzTraP2 interpolated the bands from 170 k-points that symmetry leaves distinct, and misses further points near the edges by about 4 meV.", "In an intermetallic compound of a transition metal, HSE06 can make the gap far too wide.", "Each mass is that of one parabolic band with as many electrons and the same conductivity or Seebeck coefficient. Those are of the electrons alone, and count the undoped crystal's own among them.", "The values without an axis are for grains of all orientations side by side.", "While one sign of carrier conducts, the coefficient depends on how the relaxation time changes with energy, and not on its length. The second set of values has scattering in proportion to the density of states, which in doped crystals missed measurements by more, nearly always falling short, and sometimes had the wrong sign.", "The highest power factor is sought among the dopings of 10¹⁷ to 10²¹ per cm³ that give the coefficient the carriers' own sign, and leave the Fermi level within 0.5 eV of the gap.", "Doping only moves the Fermi level in the static crystal's bands, which is crude at 10²¹ per cm³. Phonon drag and polarons are left out, and whether the crystal can be so doped or so heated isn't calculated.", "The remaining notes are on the crystal's structure and ground state.", "In an intermetallic compound, boride, carbide or silicide of a transition metal, the gap in r²SCAN can be too wide as well as too narrow."], "structure": {"cell": {"a": 6.343, "c": 12.669}, "sites": [["Zr", "8c", 0, 0, 0.2448], ["Pd", "8d", 0.2329, 0.25, 0.125], ["Al", "4a", 0, 0, 0], ["Bi", "4b", 0, 0, 0.5]], "relaxed_in": "r²SCAN", "starting_structure": "a calculated one from the Open Quantum Materials Database"}, "values": {"net_doping_per_cm3": [1e+18, 1e+19, 1e+20, 1e+21], "seebeck_coefficient_microvolt_per_K": {"300 K": [-472, -283, -146, -39], "600 K": [-583, -411, -228, -81], "900 K": [-282, -414, -281, -116]}, "seebeck_coefficient_with_scattering_by_density_of_states_microvolt_per_K": {"300 K": [-382, -188, -52, -22], "600 K": [-490, -302, -134, -44], "900 K": [-386, -357, -195, -67]}, "seebeck_coefficient_by_axis_microvolt_per_K": {"a": {"300 K": [-462, -272, -134, -44], "600 K": [-574, -402, -223, -85], "900 K": [-274, -410, -281, -120]}, "c": {"300 K": [-519, -334, -180, -29], "600 K": [-607, -436, -241, -70], "900 K": [-303, -423, -282, -106]}}, "conductivity_over_relaxation_time_1e18_per_ohm_m_s": {"300 K": [0.049, 0.49, 4.8, 38], "600 K": [0.048, 0.46, 4.4, 37], "900 K": [0.24, 0.5, 4.1, 36]}, "conductivity_over_relaxation_time_by_axis_1e18_per_ohm_m_s": {"a": {"300 K": [0.061, 0.61, 5.3, 41], "600 K": [0.054, 0.51, 4.9, 41], "900 K": [0.27, 0.55, 4.5, 39]}, "c": {"300 K": [0.026, 0.27, 3.6, 31], "600 K": [0.036, 0.34, 3.6, 30], "900 K": [0.19, 0.4, 3.4, 28]}}, "undoped_seebeck_coefficient_microvolt_per_K": {"600 K": -302, "900 K": -238}, "undoped_seebeck_coefficient_with_scattering_by_density_of_states_microvolt_per_K": {"600 K": -543, "900 K": -381}, "undoped_seebeck_coefficient_by_axis_microvolt_per_K": {"a": {"600 K": -304, "900 K": -230}, "c": {"600 K": -300, "900 K": -261}}, "undoped_conductivity_over_relaxation_time_1e18_per_ohm_m_s": {"600 K": 0.012, "900 K": 0.23}, "undoped_conductivity_over_relaxation_time_by_axis_1e18_per_ohm_m_s": {"a": {"600 K": 0.014, "900 K": 0.25}, "c": {"600 K": 0.0095, "900 K": 0.18}}, "undoped_carriers_of_each_sign_per_cm3": {"600 K": 2e+17, "900 K": 4e+18}, "fermi_level_above_the_conduction_band_bottom_eV": {"300 K": [-0.07, -0.01, 0.08, 0.28], "600 K": [-0.21, -0.09, 0.04, 0.27], "900 K": [-0.27, -0.2, -0.02, 0.25]}, "conductivity_mass_in_electron_masses": {"300 K": [0.57, 0.57, 0.59, 0.74], "600 K": [0.62, 0.62, 0.63, 0.76], "900 K": [0.67, 0.67, 0.69, 0.79]}, "seebeck_mass_in_electron_masses": {"300 K": [0.85, 0.89, 1.3, 1.3], "600 K": [1.2, 1.2, 1.3, 1.4], "900 K": [1.3, 1.3, 1.4, 1.4]}, "highest_power_factor_over_relaxation_time_1e10_W_per_m_K2_s": {"300 K": 11, "600 K": 29, "900 K": 50}, "doping_at_that_power_factor_per_cm3": {"300 K": 2e+20, "600 K": 3e+20, "900 K": 7e+20}, "seebeck_coefficient_at_that_power_factor_microvolt_per_K": {"300 K": -109, "600 K": -142, "900 K": -142}, "gap_of_these_bands_eV": 0.68}, "ground_state": {"method": "r²SCAN", "program": "dft", "energy_above_hull_meV_per_atom": 13, "magnetic_order": "none"}, "notes_on_the_results": {"notes": ["The bands are r²SCAN's, corrected by a fit to HSE06's own levels at 35 k-points. Near the edges the fit misses a point that is left out of it by about 4 meV, on average.", "The bands have a gap of 0.68 eV, against a gap of 0.58 eV in r²SCAN with spin–orbit coupling. HSE06 was made self-consistent on a thin k-mesh, which can widen a narrow gap by about 0.05 eV.", "Within 0.3 eV of their bottom, the conduction bands have minima at Γ (one valley), at a point near k = (0.11, 0, 1) (4 valleys, in one spin–orbit branch, 0.08 eV higher) and at the zone-boundary point k = (0, 0, 1) (one valley, shared by 3 bands of one spin, 0.08 eV higher). Here k is in the reciprocal axes of the conventional cell. Valleys with a barrier of under 15 meV between them count as one. Where the coupling parts the spins, a valley that is named for a point may lie beside it.", "The undoped crystal's own electrons and holes change the coefficient by 10 μV/K or more up to 10¹⁸ per cm³ at 600 K and up to 10¹⁹ at 900 K, and the second set's often at heavier doping and lower temperature too. Those values hang on the gap, and on giving electrons and holes the same relaxation time.", "The undoped values hang on the gap, and the coefficient above all on the assumption that electrons and holes have the same relaxation time. At 300 K the gap is too wide for the sums to give them."]}, "run_times": {"this_property": ["r²SCAN+SOC single point with band energies, 5 runs (12 atoms, 75 k-points): from 9 s (bands at 5 k-points) to 89 s (bands at 83 k-points) on 16 vCPUs, summing to 3.4 min.", "Gaussian-process model of a hybrid's correction to the bands, 3 runs: 1 to 2 s each on 4 vCPUs (AMD EPYC), summing to 5 s.", "HSE06+SOC single point with band energies, 2 runs (12 atoms, 16 k-points, light settings): 1.9 min (bands at 12 k-points) and 8.8 min (bands at 18 k-points) on 16 vCPUs.", "BoltzTraP2, band interpolation and Boltzmann transport (12 atoms, 26 bands, 170 irreducible k-points): 7 s on 4 vCPUs (AMD EPYC).", "BoltzTraP2, band interpolation and search for valleys (12 atoms, 26 bands, 170 irreducible k-points): 4 s on 4 vCPUs (AMD EPYC).", "Together these used 3.8 vCPU-hours."]}}